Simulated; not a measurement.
{"formula": "BaAu2GeSe2S2", "space_group": "C2", "property": "large polarons", "method": {"name": "r²SCAN+rVV10, by Fröhlich's model and Feynman's solution of it, from the band masses, the Born charges and the vibrations at Γ, with the response to a field in r²SCAN", "program": "dft", "known_error": "In our tests on six simple semiconductors and halides, the electrons' coupling lay within 20% of the value that follows from measurements in five (listed by Devreese, arXiv:cond-mat/0004497) and was half of it in CuCl (whose measured phonon we took from memory), and holes, edges of d or f bands and compounds of Pb, Bi or Po weren't tested."}, "notes": ["Spin–orbit coupling is left out. Where an edge is made of the levels of Au or Se, other than s levels, it can change that carrier's mass severalfold, and the other values change with the mass.", "Masses are in electron masses, at the polar phonons' energy from each band edge, and α is the Fröhlich coupling. The model leaves out short-range forces, which can trap a carrier whatever its α.", "Here k is in the reciprocal vectors of the cell that is given."], "caution": "Some of these results are doubtful; see the notes after them.", "values": {"electron_frohlich_coupling": null, "electron_polaron_binding_meV": null, "electron_polaron_mass_m_e": null, "hole_frohlich_coupling": null, "hole_polaron_binding_meV": null, "hole_polaron_mass_m_e": null, "mean_longitudinal_polar_phonon_meV": null}, "structure": {"cell": {"a": 10.296, "b": 7.807, "c": 6.536, "beta": 127.5}, "sites": [["Ba", "2a", 0, 0, 0], ["Au", "4c", 0.1781, 0.4825, 0.16], ["Ge", "2b", 0, 0.487, 0.5], ["Se", "4c", 0.1684, 0.6654, 0.4557], ["S", "4c", 0.1619, 0.3191, 0.8477]], "relaxed_in": "r²SCAN+rVV10", "starting_structure": "a calculated one from the Open Quantum Materials Database"}, "ground_state": {"method": "r²SCAN+rVV10", "program": "dft", "energy_above_hull_meV_per_atom": 29, "magnetic_order": "none"}, "notes_on_the_results": {"notes": ["A polar vibration is so soft that the coupling depends on small errors in the forces. The lowest polar one lies at 32 cm⁻¹, and its kinetic energy is 52% Ba, 23% Au and 17% Se. Adding (2.5 meV)² to the square of each vibration's energy changes the coupling by more than our limit of 8%.", "ε∞ is 6.81 and ε₀ is 12.2, and 1/ε∞ − 1/ε₀, as a mean over directions, is 0.0643. The longitudinal polar modes that screen most lie between 5 and 44 meV. One mean stands for them only roughly. Of all this, only ε∞ counts as a value.", "Electrons, at Γ: the conductivity mass is 0.30, and α uses ⟨√m⟩² = 0.31. Summed over the polar modes, α is 1.24, and with a mean phonon of 13 meV the length √(ħ/2mω) is 30.7 Å. The polaron is bound by 16.6 meV, and its mass is 0.38. None of these numbers for the electrons counts as a value, since they rest on that soft vibration, and since in r²SCAN+rVV10 another valley at the zone-boundary point k = (1, 0, 0), or a flat stretch of the band, lies within 0.05 eV of their edge, and the model leaves that out.", "Holes, at the zone-boundary point k = (1, 0, 0): the conductivity mass is 0.47, and α uses ⟨√m⟩² = 0.54. Summed over the polar modes, α is 1.63, and with a mean phonon of 13 meV the length √(ħ/2mω) is 23.3 Å. The polaron is bound by 21.8 meV, and its mass is 0.68. With the band's anisotropy, the coupling is taken to add to the polaron's mass as α = 1.97 would in a round band. By direction and band, the masses run from about 0.28 to 1.9 or more, so one mass stands for them only roughly. None of these numbers for the holes counts as a value, since they rest on that soft vibration.", "With so narrow a calculated gap, ε∞ and a light band's mass can be far off, and the polarons' values with them.", "The remaining notes are on the crystal's structure and ground state.", "At its size, the gap in r²SCAN+rVV10 is typically 20 to 40% too narrow, by our tests, and can be under half the real one."]}, "run_times": {"this_property": ["r²SCAN+rVV10 finite-difference Γ-point phonons with their ground state (8 atoms, 108 k-points): 2.0 min on 16 vCPUs (AMD EPYC).", "r²SCAN DFPT permittivity and Born charges with their ground state (8 atoms, 108 k-points, further k-points of its own for the field's response): 46 s on 16 vCPUs (AMD EPYC).", "r²SCAN+rVV10 single point with band energies, 2 runs (8 atoms, 108 k-points, bands at 105 k-points): 12 to 14 s each on 16 vCPUs (AMD EPYC).", "r²SCAN+rVV10 single point with band energies, 2 runs (8 atoms, 108 k-points, bands at 5 k-points): 17 to 18 s each on 4 vCPUs (AMD EPYC).", "Together these used 54 vCPU-minutes."]}}